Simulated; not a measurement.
{"formula": "Sc12Mg3Zr", "space_group": "P4/mmm", "property": "relaxed structure and formation energy", "method": {"name": "r²SCAN", "program": "dft", "known_error": "On alloys and other crystals with few anions or none in our tests, it missed measured formation enthalpies by 0.05 eV per atom and volumes by 1.5% on average. Its competing phases and elements may have used any of our builds. Put on one zero, their energies agreed within 0.13 meV per atom in nine of ten, but about one magnetic run in fifty ended in another state."}, "notes": ["A learned potential took the relaxation's first steps, and DFT finished it. No distortion of lower symmetry was looked for, except any that an order of spins or orbitals brings, so the crystal may be unstable against one.", "The hull is built from a list of measured and predicted phases of these elements, in the same method. Most of those were relaxed by a learned potential and then loosely by DFT, which in a few left the potential's cell as it was.", "In our tests the cohesive energies of 22 transition metals missed by 0.4 eV per atom on average, and a compound carries its elements' errors in proportion.", "The states at the Fermi level are averaged over about 0.1 eV.", "A label such as Sc1 counts that element's sites, in the structure's order.", "The formation energy is relative to hcp Sc (ferromagnetic in r²SCAN, unlike the real metal; the moments lower that metal by about 40 meV per Sc atom), hcp Mg and ω-Zr (lower in r²SCAN than its usual form).", "Our list of phases has no other structure of this formula, so none was compared.", "r²SCAN can give a metal moments that are too large, or that the real one lacks, and can choose the wrong order."], "caution": "Some of these results are doubtful; see the notes after them.", "values": {"formation_energy_eV_per_atom": 0.037, "energy_above_hull_meV_per_atom": 56, "cohesive_energy_eV_per_atom": 3.66, "band_gap_eV": 0.0, "states_at_fermi_level_per_eV_per_atom": 0.91, "unenhanced_sommerfeld_coefficient_mJ_per_K2_per_mol_of_atoms": 2.15, "density_g_per_cm3": 2.99, "volume_Å3_per_atom": 24.46, "magnetic_order": "antiferromagnetic", "kind_of_order_is_decided_in_this_method": false, "net_moment_μB_per_formula_unit": 0.0, "dimensions_of_bonding": 3, "is_polar": false, "nearest_neighbours_Å": {"Sc–Sc": 3.21, "Sc–Zr": 3.21, "Sc–Mg": 3.25}, "neighbours": {"Sc1, Sc3 and Sc4": "8 Sc at 3.21 to 3.33 Å and 4 Mg at 3.25 to 3.27 Å [cuboctahedron]", "Sc2": "8 Sc at 3.21 Å and 4 Zr at 3.27 Å [cuboctahedron]", "Sc5": "8 Sc (2 at 3.21, 4 at 3.27 and 2 at 3.33 Å), 2 Zr at 3.21 Å and 2 Mg at 3.29 Å [cuboctahedron]", "Mg1 and Mg2": "12 Sc at 3.25 to 3.29 Å [cuboctahedron]", "Zr": "12 Sc (8 at 3.21 and 4 at 3.27 Å) [cuboctahedron]"}, "lowest_mixture_of_other_formulas": [{"formula": "Sc", "share_of_atoms": 0.604}, {"formula": "ScMg2Zr", "space_group": "P4mm", "share_of_atoms": 0.25, "formation_energy_eV_per_atom": -0.057, "structure_is_from": "Alexandria"}, {"formula": "Sc4Mg3", "space_group": "I4/mmm", "share_of_atoms": 0.146, "formation_energy_eV_per_atom": -0.036, "structure_is_from": "Alexandria"}], "energy_above_that_mixture_meV_per_atom": 56}, "structure": {"cell": {"a": 4.619, "c": 18.349}, "sites": [["Sc", "1a", 0, 0, 0], ["Sc", "1b", 0, 0, 0.5], ["Sc", "2g", 0, 0, 0.2475], ["Sc", "4i", 0, 0.5, 0.1258], ["Sc", "4i", 0, 0.5, 0.3784], ["Mg", "1c", 0.5, 0.5, 0], ["Mg", "2h", 0.5, 0.5, 0.2506], ["Zr", "1d", 0.5, 0.5, 0.5]], "relaxed_in": "r²SCAN", "before_relaxation": {"source": "a calculated one from the Alexandria database", "space_group": "P4/mmm", "cell": {"a": 4.585, "c": 18.267}, "sites": [["Sc", "1a", 0, 0, 0], ["Sc", "1b", 0, 0, 0.5], ["Sc", "2g", 0, 0, 0.2487], ["Sc", "4i", 0, 0.5, 0.1251], ["Sc", "4i", 0, 0.5, 0.3787], ["Mg", "1c", 0.5, 0.5, 0], ["Mg", "2h", 0.5, 0.5, 0.2495], ["Zr", "1d", 0.5, 0.5, 0.5]]}}, "notes_on_the_results": {"notes": ["The magnetic order is undecided, since the lowest states are too close to rank with confidence."]}, "run_times": {"relaxation_and_ground_state": ["The learned potential PET-MAD, first guess at the structure, which DFT may not use (16 atoms): 11 s on 4 vCPUs (AMD EPYC).", "r²SCAN single point, 2 runs (16 atoms): 27 s (144 k-points, light settings) and 35 s (32 k-points, spin-polarised) on 4 vCPUs (Intel Xeon).", "r²SCAN single point, 37 runs (spin-polarised): from 16 s (16 atoms, 144 k-points, light settings) to 3.9 min (32 atoms, 72 k-points, light settings) on 16 vCPUs, summing to 36 min.", "r²SCAN relaxation, 3 runs (16 atoms, spin-polarised): from 37 s (98 k-points, 5 steps) to 1.7 min (576 k-points, 4 steps) on 16 vCPUs (AMD EPYC), summing to 3.6 min.", "r²SCAN single point, 2 runs (16 atoms, 144 k-points, spin-polarised, light settings): 59 s to 6.5 min each on 16 vCPUs (AMD EPYC).", "r²SCAN single point with band energies (32 atoms, 288 k-points, bands at 62 k-points, spin-polarised): 1.8 min on 16 vCPUs (AMD EPYC).", "Together these used 13 vCPU-hours."]}}